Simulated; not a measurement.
{"step": "CH3C(CH)CH2* → CH3CCH2* + CH*", "face": "η₂-CuAl(001)", "about": "Part of a network of reactions for the thermal atomic layer deposition of CuAl on itself. The slab was cut from the crystal at rev-vdW-DF2's lattice (a = 12.064, b = 4.085, c = 6.914 Å), and is 11.3 Å thick, with its lowest 70% of atoms held and Al and Cu outermost. That cell is monoclinic, with β = 124.9°. In rev-vdW-DF2 it had the lowest surface energy of 43 endings of 6 low-index faces that aren't polar, each in its smallest cell, at chemical potentials midway between those of the film's equilibria with its two neighbouring solids. In rev-vdW-DF2's tests of this slab with Cl, CO and an adatom, a finer k-mesh than the energies' moved an energy of adsorption by up to 0.02 eV (1.6%), a wider cell (where the site was the same) by 0.01 eV (1.1%), and more held layers by 0.05 eV (3.6%), where the percentages are of those energies' mean size. The film is taken to be this form of the crystal, though it may grow in another, or be amorphous.", "method": "Plane-wave PAW DFT in our DFT code. rev-vdW-DF2 made the structures and vibrations, from starts that learned potentials proposed, and r²SCAN+rVV10, optB88-vdW and RPBE are single points on those structures. optB88-vdW is close kin to rev-vdW-DF2, so their agreement shows little, and RPBE has no dispersion, so it binds large fragments too weakly. A star marks what is adsorbed. Each fragment is alone in its cell on a clean face, where a film that grows is crowded and rough. Energies are electronic, with no zero-point energy unless they say so. The slab is Al60Cu55, with its lowest 80 atoms held, in a cell of 1.23 nm² by 30 Å, with a dipole correction. Its k-mesh is 2×2 shifted for structures and 3×3 shifted for energies, which are extrapolated from a Gaussian smearing of 0.2 eV. Each energy had a search for lower electronic states. rev-vdW-DF2's also tested for a magnet, and the other methods have spin only where it found one. Wavenumbers are with the slab held still, so by the reduced mass the stretch of a bond to one of its atoms is too low, by up to about half where that atom is much the lighter. Reactants and products are each at their lowest found, and apart, from runs that aren't among those timed here. Atoms count as bonded within 1.22 times the sum of their covalent radii plus 0.1 Å, and hollows of different stacking aren't told apart.", "search": "The learned potential PET-MAD began 18 scans and 40 guesses with the bonds half made, and refined the lowest, which it also tried at 24 other places. Another learned potential climbed from 32 copies of the lowest tops. DFT tried 3 of the lowest paths, and a lower one may exist. Moves between sites and conformers are taken to be faster than the step. One calculator jumped between all these structures, which is the likely cause of any warning on its trajectory's energy.", "known_errors": ["Against 15 barriers of small molecules on Ru, Rh, Ir and NiAl, derived from measurements (three are those of functionals that match molecular beams, one of them RPBE), the mean absolute error was 0.41 eV (46% of the mean size) in rev-vdW-DF2, 0.50 (55%) in r²SCAN+rVV10, 0.35 (39%) in optB88-vdW and 0.16 (18%) in RPBE. On average rev-vdW-DF2 put the 7 from the gas 0.56 eV (77%) too low, the 5 splittings on the surface 0.29 eV (31%) too low and the 3 recombinations 0.28 eV (22%) too high. In rev-vdW-DF2, 29 differences between them of over 0.2 eV (0.87 on average) were 58% off, and 86% had the right sign. So rev-vdW-DF2 missed our pass mark (0.2 eV and 25%, with differences under 50% off and 85% right in sign). RPBE met it. Trends between faces are barely tested. No measured case had a halogen, a precursor or a large ligand, or was on Mo or a silicide.", "A random 162 steps were searched again on PET-MAD alone, about three times as hard and from another seed. In rev-vdW-DF2 its top was over 0.1 eV lower (about 14% of a typical barrier) in 24, and that much higher in 11. Only 10 of the lower ones were converged saddles that lead to the products, and those were at most 0.5 eV lower.", "As a test of the program alone, VASP made r²SCAN+rVV10 single points on the same structures for 1099 steps of smaller fragments without spin. Its barriers differed from our DFT code's by a mean 0.004 eV (0.6% of their mean size), and by at most 0.03."], "outcome": "The top is a saddle that was converged on DFT's forces, with a negative curvature along its mode. DFT relaxations from its two sides gave the structures before and after it. Those could stop at 0.05 eV/Å, so either may be a shelf and no true minimum.", "top_above_the_reactants_eV": {"rev-vdW-DF2": 2.32, "r²SCAN+rVV10": 2.34, "optB88-vdW": 2.35, "RPBE": 2.53, "range": "0.21 eV, 9% of their mean size (0.03 eV without RPBE)"}, "reaction_energy_eV": {"rev-vdW-DF2": 0.86, "r²SCAN+rVV10": 0.78, "optB88-vdW": 0.85, "RPBE": 0.92, "range": "0.14 eV, 16% of their mean size (0.08 eV without RPBE)", "signs": "agree"}, "rates": {"about": "By transition-state theory, at kT/h over the highest in free energy of the top and the two sides, with no tunnelling, diffusion or count of equivalent paths. Where two fragments meet, a constant is per site, and is to be multiplied by both coverages. The adsorbate's atoms vibrate harmonically on a rigid slab, with imaginary modes and those under 50 cm⁻¹ raised to that, which understates the entropy of what is loosely bound.", "°C": [200, 300, 400], "forward": {"rev-vdW-DF2_zero_point_change_to_the_top_eV": -0.1, "rev-vdW-DF2_prefactor_over_the_top_at_300_°C_per_s": "2.4e+12", "log10_rate_constant_per_s": {"rev-vdW-DF2": [-11.3, -7.1, -4.2], "r²SCAN+rVV10": [-11.5, -7.3, -4.4], "optB88-vdW": [-11.6, -7.3, -4.4], "RPBE": [-13.6, -9.0, -5.8], "range": [2.3, 1.9, 1.6], "range_without_RPBE": [0.3, 0.2, 0.2]}}, "backward": {"rev-vdW-DF2_zero_point_change_to_the_top_eV": -0.02, "rev-vdW-DF2_prefactor_over_the_top_at_300_°C_per_s": "1.7e+12", "log10_rate_constant_per_s": {"rev-vdW-DF2": [-3.1, -0.4, 1.4], "r²SCAN+rVV10": [-4.3, -1.4, 0.6], "optB88-vdW": [-3.5, -0.8, 1.2], "RPBE": [-4.7, -1.8, 0.3], "range": [1.6, 1.4, 1.1], "range_without_RPBE": [1.2, 1.0, 0.8]}}}, "in_rev-vdW-DF2": {"apart": {"CH3C(CH)CH2*": "C to 2 Al; C to 1 Al", "CH3CCH2*": "C to 1 Al (×2)", "CH*": "C to 2 Al and 2 Cu"}, "along_the_path": {"before": {"eV_against_the_top_on_the_structures_mesh": -1.94, "parting_C1–C3_Å": 1.38, "bonded": "C to 1 Al (×2)"}, "top": {"eV_against_the_top_on_the_structures_mesh": 0.0, "parting_C1–C3_Å": 2.2, "bonded": "C to 2 Al and 1 Cu; C to 1 Al and 1 Cu; C to 1 Al"}, "after": {"eV_against_the_top_on_the_structures_mesh": -1.0, "parting_C1–C3_Å": 3.48, "bonded": "C to 2 Al and 2 Cu; C to 1 Al (×2)"}}, "at_the_top": {"bonds_to_the_slab_Å": {"C1–Al(s)": [1.93, 2.2], "C1–Cu(s)": [1.95], "C3–Al(s)": [2.08], "C3–Cu(s)": [2.23], "C4–Al(s)": [2.06]}, "own_bonds_Å": {"C3–C4": 1.53, "C3–C7": 1.52}, "bader_charge_e": -2.59, "bader_charges_e": {"C1": -1.38, "C3": -0.62, "C4": -0.63, "C7": 0.04}, "work_function_eV": {"clean": 4.09, "with_it": 3.98}, "d_band_centre_of_the_bonded_atoms_when_clean_eV": -3.45, "largest_move_of_a_slab_atom_Å": 0.65, "wavenumbers_cm-1": "384i 134 169 189 242 300 301 378 507 538 566 583 689 803 846 958 1002 1057 1072 1099 1345 1359 1416 1428 2842 2876 2897 2942 2978 3030", "structure_Å": "C1 0.00 0.00 1.20; H2 -0.31 -0.10 2.25; C3 2.16 -0.11 1.62; C4 2.48 1.37 1.86; H5 1.72 1.85 2.50; H6 3.41 1.37 2.47; C7 2.11 -0.93 2.90; H8 1.81 -1.98 2.73; H9 3.11 -0.94 3.37; H10 1.42 -0.49 3.64; Al(s) -1.44 -1.15 -0.01; Cu(s) 1.03 -1.09 -0.04; Al(s) -0.07 1.57 0.09; Al(s) 3.44 -0.83 0.14; Al(s) 3.03 2.55 0.26"}}, "run_times": ["a search for a fragment's poses with the learned potential PET-MAD (125 atoms): 791 s on 16 vCPUs (Intel Xeon).", "a search for a step's saddles with the learned potential PET-MAD (125 atoms): 658 s on 16 vCPUs (AMD EPYC).", "rev-vdW-DF2 search for a saddle and its ends in our DFT code, with the learned potential PET-MAD choosing the steps, 2 runs (125 atoms): 2,024 to 2,345 s each on 16 vCPUs (Intel Xeon).", "rev-vdW-DF2 relaxation of a slab in our DFT code (115 atoms): 109 s on 16 vCPUs (Intel Xeon).", "rev-vdW-DF2 single point on a slab in our DFT code, with a search for lower electronic states, 3 runs (115 to 125 atoms): 36 to 521 s each on 16 vCPUs (AMD EPYC).", "r²SCAN+rVV10 single point on a slab in our DFT code, with a search for lower electronic states, 2 runs (115 to 125 atoms): 228 to 327 s each on 16 vCPUs (AMD EPYC, Intel Xeon).", "optB88-vdW single point on a slab in our DFT code, with a search for lower electronic states, 2 runs (115 to 125 atoms): 73 to 135 s each on 16 vCPUs (AMD EPYC, Intel Xeon).", "RPBE single point on a slab in our DFT code, with a search for lower electronic states, 2 runs (115 to 125 atoms): 85 to 119 s each on 16 vCPUs (AMD EPYC, Intel Xeon).", "searches for saddles and their ends with a learned potential, and not DFT (125 atoms): 24 s on one shared H100.", "rev-vdW-DF2 force constants of an adsorbate by finite differences in our DFT code, 2 runs (125 atoms): 1,166 to 1,602 s each on 16 vCPUs (Intel Xeon)."]}